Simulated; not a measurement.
{"formula": "Ta7Fe3B8", "space_group": "P6/mmm", "property": "orbital make-up of the electronic states", "method": {"name": "r²SCAN, with Löwdin's projections of the states", "program": "our DFT code", "known_error": "In our tests on 61 crystals, our DFT code and VASP agreed within 0.05 eV on a centre and 1 point on a share nine times in ten, but another choice of orbitals often changes a share by 10 to 60% of itself, and typically moves a centre by 0.1 eV, or by 0.3 for an early metal's d and 0.7 for a metal's p."}, "notes": ["Our DFT code projects the states on free atoms' orbitals, made orthogonal by Löwdin's method, and our own script averages over energy, so counts and shares are approximate.", "A shell's centre is the mean energy of the middle 80% of its filled states, over all its element's atoms, and its marks are the means around their 10% and 90% points. Its count includes its share of the bonds, so a formally empty shell has one too.", "Energies are from the Fermi level, and states are counted down to −12 eV, or −17 for Ta 5d and B 2p. A shell may have gaps between its marks, so its centre is a mean and needn't be a level. Weight in a distant band can pull a mark far out, and the centre too.", "Densities of states are of both spins, and are converged to about 5%, except beside narrow peaks and in dips. Those at the Fermi level are averaged over about 0.1 eV, so beside a steep edge they take in its tail.", "The rest of the states lies in shells that aren't named, such as most elements' outer s, or in no orbital, as between the atoms. Most metals' empty p shells aren't projected on, so their neighbours' counts and shares take in part of that weight.", "These states are calculated without spin–orbit coupling, which would split Ta 5d.", "The remaining notes are on the crystal's structure and ground state.", "r²SCAN can give a metal moments that are too large, or that the real one lacks, and can choose the wrong order."], "caution": "The crystal's structure or ground state is in some doubt; see the notes after the results.", "structure": {"cell": {"a": 8.312, "c": 3.272}, "sites": [["Ta", "1a", 0, 0, 0], ["Ta", "6l", 0.2121, 0.4242, 0], ["Fe", "3g", 0.5, 0, 0.5], ["B", "2d", "1/3", "2/3", 0.5], ["B", "6k", 0.2185, 0, 0.5]], "relaxed_in": "r²SCAN", "starting_structure": "a calculated one from the Open Quantum Materials Database"}, "values": {"filled_shells": {"Ta 5d": {"electrons_per_atom": 4.0, "centre_eV": -3.63, "lower_mark_eV": -7.8, "upper_mark_eV": -1.0}, "Fe 3d": {"electrons_per_atom": 6.7, "centre_eV": -2.62, "lower_mark_eV": -4.6, "upper_mark_eV": -0.9}, "B 2p": {"electrons_per_atom": 2.6, "centre_eV": -4.71, "lower_mark_eV": -8.9, "upper_mark_eV": -2.0}}, "states_at_the_fermi_level_per_eV_per_atom": 0.23, "mean_states_per_eV_per_atom_in_ranges_from_the_fermi_level": {"−1.5 to 0 eV": 0.39, "−0.3 to 0 eV": 0.2, "0 to 0.3 eV": 0.26, "0 to 1.5 eV": 0.36}, "shares_at_the_fermi_level_percent": {"Ta 5d": 49, "Fe 3d": 33, "B 2p": 14, "the rest": 4}, "states_at_the_fermi_level_per_eV_per_atom_of_its_element": {"Ta 5d": 0.29, "Fe 3d": 0.46, "B 2p": 0.073}}, "ground_state": {"method": "r²SCAN", "program": "our DFT code", "energy_above_hull_meV_per_atom": 0, "magnetic_order": "ferrimagnetic", "kind_of_order_is_decided_in_this_method": false}, "notes_on_the_results": {"notes": ["Within 1.5 eV of the Fermi level the density of states, per eV and atom and averaged over about 0.1 eV, is highest (0.53) at the lower end of that range. Within 1.5 eV of the Fermi level it is lowest (0.19) at −0.20 eV.", "The remaining notes are on the crystal's structure and ground state.", "The magnetic order is undecided, since most of the net moment is that of Fe spins, alone or in chains or layers, on which the other spins' couplings largely cancel, and no order was obtained that differs only in that these alternate.", "A non-collinear magnetic order, of which none was calculated, is likely to be lower."]}, "run_times": {"this_property": ["Our DFT code, r²SCAN single point with density of states (18 atoms, 275 k-points, 1,620-point k-mesh for the density of states, spin-polarised): 71 s on 16 vCPUs (AMD EPYC)."]}}